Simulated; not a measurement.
{"formula": "RbSnPO4", "space_group": "P2_1/m", "property": "relaxed structure and formation energy", "method": {"name": "r²SCAN", "program": "dft", "known_error": "On oxides and halides in our tests, it missed measured formation enthalpies by 0.07 eV per atom and volumes by 1% on average. Its competing phases and elements may have used any of our builds. Put on one zero, their energies agreed within 0.13 meV per atom in nine of ten, but about one magnetic run in fifty ended in another state."}, "notes": ["A learned potential took the relaxation's first steps, and DFT finished it. No distortion of lower symmetry was looked for, except any that an order of spins or orbitals brings, so the crystal may be unstable against one.", "The values with spin–orbit coupling rest on a further run, with no atom moved. All the others leave it out.", "The hull is built from a list of measured and predicted phases of these elements, in the same method. Most of those were relaxed by a learned potential and then loosely by DFT, which in a few left the potential's cell as it was.", "A label such as O1 counts that element's sites, in the structure's order.", "The formation energy is relative to bcc Rb, grey Sn, black P (measured enthalpies usually start from red P or else from white P, which lies higher) and O₂ molecules.", "Our list of phases has no other structure of this formula, so none was compared.", "The gap in r²SCAN is typically 20 to 30% too narrow, by our tests."], "values": {"formation_energy_eV_per_atom": -2.19, "energy_above_hull_meV_per_atom": 0, "cohesive_energy_eV_per_atom": 4.87, "band_gap_eV": 3.87, "gap_is_direct": false, "least_direct_gap_eV": 4.12, "density_g_per_cm3": 3.62, "volume_Å3_per_atom": 19.62, "magnetic_order": "none", "formation_energy_with_spin_orbit_eV_per_atom": -2.187, "band_gap_with_spin_orbit_eV": 3.86, "least_direct_gap_with_spin_orbit_eV": 4.11, "dimensions_of_bonding": 3, "is_polar": false, "nearest_neighbours_Å": {"P–O": 1.51, "Sn–O": 2.11, "Rb–O": 2.83}, "neighbours": {"Rb": "7 O at 2.83 to 3.04 Å", "Sn": "3 O (1 at 2.11 and 2 at 2.12 Å) [SnO₃ trigonal pyramid]", "P": "4 O (1 at 1.51 and 3 at 1.56 Å)", "O1": "1 P at 1.51 Å and 3 Rb (1 at 2.83 and 2 at 3.04 Å)", "O2": "1 P at 1.56 Å and 1 Sn at 2.11 Å (P–O–Sn 116°)", "O3": "1 P at 1.56 Å, 1 Sn at 2.12 Å (P–O–Sn 122°) and 2 Rb at 2.96 and 3.01 Å"}, "shortest_distances_of_other_pairs_Å": {"Rb–Sn": 3.98}, "lowest_mixture_of_other_formulas": [{"formula": "Rb2Sn(PO4)2", "space_group": "P-3", "share_of_atoms": 0.929, "formation_energy_eV_per_atom": -2.35, "structure_is_from": "OQMD"}, {"formula": "Sn", "share_of_atoms": 0.071}], "energy_above_that_mixture_meV_per_atom": -8}, "structure": {"cell": {"a": 6.915, "b": 5.461, "c": 7.969, "beta": 114.12}, "sites": [["Rb", "2e", 0.2353, 0.25, 0.0223], ["Sn", "2e", 0.2847, 0.25, 0.5414], ["P", "2e", 0.8011, 0.25, 0.2822], ["O", "2e", 0.9102, 0.25, 0.1524], ["O", "2e", 0.9601, 0.25, 0.4883], ["O", "4f", 0.3429, 0.5193, 0.7488]], "relaxed_in": "r²SCAN", "before_relaxation": {"source": "a guess, made by putting other elements into another crystal's structure, and relaxing or resizing it with learned potentials", "space_group": "P2_1/m", "cell": {"a": 6.818, "b": 5.494, "c": 8.089, "beta": 113.28}, "sites": [["Rb", "2e", 0.2421, 0.25, 0.0242], ["Sn", "2e", 0.2949, 0.25, 0.5486], ["P", "2e", 0.8051, 0.25, 0.2797], ["O", "2e", 0.9124, 0.25, 0.1485], ["O", "2e", 0.9634, 0.25, 0.4807], ["O", "4f", 0.3407, 0.5203, 0.7491]]}}, "notes_on_the_results": {"notes": ["Through its 3 O, Sn shares corners with 3 P. Through its 4 O, P shares corners with 3 Sn. That count leaves out Rb.", "The relaxed crystal is itself among the listed phases, one built by analogy with a form of RbSnPS₄.", "No moments survive from a start with parallel spins.", "The band gap is indirect, from Γ to a point near k = (0.51, 0.38, −0.42). The least direct gap lies at a point near k = (0.51, 0.38, −0.42). Here k is in the reciprocal axes of the conventional cell."]}, "run_times": {"relaxation_and_ground_state": ["The learned potential PET-MAD, first guess at the structure, which DFT may not use (14 atoms): 12 s on 4 vCPUs (Intel Xeon).", "r²SCAN single point, 3 runs (14 atoms): from 9 s (24 k-points) to 15 s (144 k-points) on 4 vCPUs (AMD EPYC), summing to 37 s.", "r²SCAN relaxation (14 atoms, 36 k-points, 9 steps): 9 s on 16 vCPUs (AMD EPYC).", "r²SCAN single point with band energies (14 atoms, 36 k-points, bands at 100 k-points): 11 s on 16 vCPUs (AMD EPYC).", "r²SCAN single point with band energies, 2 runs (14 atoms, 36 k-points): 9 s (bands at 15 k-points) and 13 s (bands at 36 k-points) on 4 vCPUs (AMD EPYC).", "r²SCAN+SOC single point with band energies (14 atoms, 24 k-points, bands at 13 k-points): 12 s on 16 vCPUs (AMD EPYC).", "Together these used 13 vCPU-minutes."]}}